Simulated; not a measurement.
{"step": "TiCpCl* → TiCl* + (Cp)*", "abbreviations": {"Cp": "cyclopentadienyl, C5H5"}, "face": "TiN(100)", "about": "Part of a network of reactions for the thermal atomic layer deposition of TiN on itself. The slab was cut from the crystal at rev-vdW-DF2's lattice (a = 4.230 Å), and is 6.4 Å thick, with its lowest 50% of atoms held and N and Ti outermost. In rev-vdW-DF2 it had the lowest surface energy of 6 endings with the film's own formula, of 6 low-index faces that aren't polar, each in its smallest cell. In rev-vdW-DF2's tests of this slab with Cl, CO and an adatom, a finer k-mesh than the energies' moved an energy of adsorption by up to 0.03 eV (1.4%), a wider cell (where the site was the same) by 0.010 eV (0.5%), and more held layers by 0.12 eV (6.2%), where the percentages are of those energies' mean size. Its low work function can bring the program's warning of density in the vacuum, but 7.5 Å more vacuum moved the energies of NH₃, NH₂ and Br by under 0.001 eV (0.1% of their binding). Vibrations are taken on a rigid slab, so by the reduced mass the stretch of a bond to one of its N, other than H's, can be a quarter or more too low.", "method": "Plane-wave PAW DFT in our DFT code. rev-vdW-DF2 made the structures and vibrations, from starts that learned potentials proposed, and r²SCAN+rVV10, optB88-vdW and RPBE are single points on those structures. optB88-vdW is close kin to rev-vdW-DF2, so their agreement shows little, and RPBE has no dispersion, so it binds large fragments too weakly. A star marks what is adsorbed. Each fragment is alone in its cell on a clean face, where a film that grows is crowded and rough. Energies are electronic, with no zero-point energy unless they say so. The slab is Ti48N48, with its lowest 48 atoms held, in a cell of 1.07 nm² by 25 Å, with a dipole correction. Its k-mesh is 2×2 shifted for structures and 3×3 for energies, which are extrapolated from a Gaussian smearing of 0.2 eV. Each energy had a search for lower electronic states. rev-vdW-DF2's also tested for a magnet, and the other methods have spin only where it found one. Wavenumbers are with the slab held still, so by the reduced mass the stretch of a bond to one of its atoms is too low, by up to about half where that atom is much the lighter. Reactants and products are each at their lowest found, and apart, from runs that aren't among those timed here. Atoms count as bonded within 1.22 times the sum of their covalent radii plus 0.1 Å, and hollows of different stacking aren't told apart.", "search": "The learned potential PET-MAD began 32 scans, and refined the lowest, which it also tried at 24 other places. Another learned potential climbed from 32 copies of the lowest tops. DFT tried 3 of the lowest paths, and a lower one may exist. Moves between sites and conformers are taken to be faster than the step. One calculator jumped between all these structures, which is the likely cause of any warning on its trajectory's energy.", "known_errors": ["Against 15 barriers of small molecules on Ru, Rh, Ir and NiAl, derived from measurements (three are those of functionals that match molecular beams, one of them RPBE), the mean absolute error was 0.41 eV (46% of the mean size) in rev-vdW-DF2, 0.50 (55%) in r²SCAN+rVV10, 0.35 (39%) in optB88-vdW and 0.16 (18%) in RPBE. On average rev-vdW-DF2 put the 7 from the gas 0.56 eV (77%) too low, the 5 splittings on the surface 0.29 eV (31%) too low and the 3 recombinations 0.28 eV (22%) too high. In rev-vdW-DF2, 29 differences between them of over 0.2 eV (0.87 on average) were 58% off, and 86% had the right sign. So rev-vdW-DF2 missed our pass mark (0.2 eV and 25%, with differences under 50% off and 85% right in sign). RPBE met it. Trends between faces are barely tested. No measured case had a halogen, a precursor or a large ligand, or was on Mo or a silicide.", "In all 26 whole reactions that were checked against tabulated enthalpies (of metal halides, carbonyls and RuO₄), all four methods put the way from the gaseous precursor to the film too far uphill, by a mean 1.6 to 1.9 eV a molecule (47% to 57% of the mean size). Their spread doesn't show this error, and how it's shared among the steps is unknown.", "A random 162 steps were searched again on PET-MAD alone, about three times as hard and from another seed. In rev-vdW-DF2 its top was over 0.1 eV lower (about 14% of a typical barrier) in 24, and that much higher in 11. Only 10 of the lower ones were converged saddles that lead to the products, and those were at most 0.5 eV lower.", "As a test of the program alone, VASP made r²SCAN+rVV10 single points on the same structures for 1099 steps of smaller fragments without spin. Its barriers differed from our DFT code's by a mean 0.004 eV (0.6% of their mean size), and by at most 0.03."], "outcome": "The top is a saddle that was converged on DFT's forces, with a negative curvature along its mode. DFT relaxations from its two sides gave the structures before and after it. Those could stop at 0.05 eV/Å, so either may be a shelf and no true minimum.", "top_above_the_reactants_eV": {"rev-vdW-DF2": 2.13, "r²SCAN+rVV10": 2.25, "optB88-vdW": 2.04, "RPBE": 2.18, "range": "0.21 eV, 10% of their mean size (0.21 eV without RPBE)"}, "reaction_energy_eV": {"rev-vdW-DF2": 1.95, "r²SCAN+rVV10": 1.87, "optB88-vdW": 1.86, "RPBE": 2.06, "range": "0.20 eV, 10% of their mean size (0.09 eV without RPBE)", "signs": "agree"}, "rates": {"about": "By transition-state theory, at kT/h over the highest in free energy of the top and the two sides, with no tunnelling, diffusion or count of equivalent paths. Where two fragments meet, a constant is per site, and is to be multiplied by both coverages. The adsorbate's atoms vibrate harmonically on a rigid slab, with imaginary modes and those under 50 cm⁻¹ raised to that, which understates the entropy of what is loosely bound.", "°C": [200, 300, 400], "forward": {"rev-vdW-DF2_zero_point_change_to_the_top_eV": -0.07, "rev-vdW-DF2_prefactor_over_the_top_at_300_°C_per_s": "6.3e+13", "log10_rate_constant_per_s": {"rev-vdW-DF2": [-8.2, -4.3, -1.5], "r²SCAN+rVV10": [-9.4, -5.3, -2.4], "optB88-vdW": [-7.3, -3.5, -0.9], "RPBE": [-8.7, -4.7, -1.9], "range": [2.1, 1.8, 1.5], "range_without_RPBE": [2.1, 1.8, 1.5]}}, "backward": {"rev-vdW-DF2_zero_point_change_to_the_top_eV": -0.02, "rev-vdW-DF2_prefactor_over_the_top_at_300_°C_per_s": "4.6e+12", "log10_rate_constant_per_s": {"rev-vdW-DF2": [10.9, 11.2, 11.5], "r²SCAN+rVV10": [8.8, 9.5, 10.0], "optB88-vdW": [10.9, 11.2, 11.4], "RPBE": [11.6, 11.8, 11.9], "range": [2.8, 2.3, 1.9], "range_without_RPBE": [2.1, 1.7, 1.5]}}}, "in_rev-vdW-DF2": {"apart": {"TiCpCl*": "Ti to 1 N and 4 Ti; C to 1 Ti; Cl to 1 Ti", "TiCl*": "Ti to 1 N and 4 Ti; Cl to 1 Ti", "(Cp)*": "C to 1 Ti"}, "along_the_path": {"before": {"eV_against_the_top_on_the_structures_mesh": -2.15, "parting_Ti1–C8_Å": 2.41, "bonded": "Ti to 1 N and 4 Ti; C to 1 Ti; Cl to 1 Ti"}, "top": {"eV_against_the_top_on_the_structures_mesh": 0.0, "parting_Ti1–C8_Å": 2.78, "bonded": "Ti to 2 N and 2 Ti"}, "after": {"eV_against_the_top_on_the_structures_mesh": -0.11, "parting_Ti1–C8_Å": 3.65, "bonded": "Ti to 2 N and 2 Ti; C to 1 Ti (×2)"}}, "at_the_top": {"bonds_to_the_slab_Å": {"Ti1–N(s)": [2.03, 2.34], "Ti1–Ti(s)": [2.52, 2.52]}, "own_bonds_Å": {"C2–C4": 1.41, "C4–C6": 1.42, "C6–C8": 1.42, "C2–C10": 1.42, "C8–C10": 1.42, "Ti1–Cl12": 2.28}, "bader_charge_e": -0.09, "bader_charges_e": {"Ti1": 1.18, "C2": -0.1, "C4": -0.1, "C6": -0.14, "C8": -0.17, "C10": -0.14, "Cl12": -0.69}, "work_function_eV": {"clean": 3.17, "with_it": 4.37}, "d_band_centre_of_the_bonded_atoms_when_clean_eV": 0.79, "largest_move_of_a_slab_atom_Å": 0.19, "wavenumbers_cm-1": "44i 26 45 46 57 71 161 185 204 214 224 404 591 601 697 715 760 792 796 843 900 955 997 1017 1031 1108 1212 1332 1341 1390 1408 2962 3046 3062 3110 3112", "structure_Å": "Ti1 0.00 0.00 1.70; C2 -4.32 2.09 2.55; H3 -5.41 2.05 2.60; C4 -3.53 3.26 2.53; H5 -3.90 4.29 2.58; C6 -2.16 2.87 2.63; H7 -1.32 3.55 2.81; C8 -2.13 1.46 2.75; H9 -1.31 0.91 3.25; C10 -3.46 0.96 2.66; H11 -3.77 -0.06 2.86; Cl12 1.02 -0.76 3.59; Ti(s) -0.64 -1.59 -0.14; Ti(s) 1.23 1.21 -0.14; N(s) -0.93 0.62 0.01; N(s) 1.43 -0.95 0.10"}}, "run_times": ["a search for a fragment's poses with the learned potential PET-MAD (108 atoms): 771 s on 16 vCPUs (AMD EPYC).", "a search for a step's saddles with the learned potential PET-MAD (108 atoms): 3,746 s on 16 vCPUs (Intel Xeon).", "rev-vdW-DF2 search for a saddle and its ends in our DFT code, with the learned potential PET-MAD choosing the steps, 2 runs (108 atoms): 1,333 to 2,573 s each on 16 vCPUs (Intel Xeon).", "rev-vdW-DF2 relaxation of a slab in our DFT code (96 atoms): 72 s on 16 vCPUs (Intel Xeon).", "rev-vdW-DF2 single point on a slab in our DFT code, with a search for lower electronic states, 3 runs (96 to 108 atoms): 53 to 1,348 s each on 16 vCPUs (AMD EPYC, Intel Xeon).", "r²SCAN+rVV10 single point on a slab in our DFT code, with a search for lower electronic states, 2 runs (96 to 108 atoms): 141 to 263 s each on 16 vCPUs (AMD EPYC).", "optB88-vdW single point on a slab in our DFT code, with a search for lower electronic states, 2 runs (96 to 108 atoms): 53 to 109 s each on 16 vCPUs (AMD EPYC, Intel Xeon).", "RPBE single point on a slab in our DFT code, with a search for lower electronic states, 2 runs (96 to 108 atoms): 108 to 125 s each on 16 vCPUs (Intel Xeon).", "searches for saddles and their ends with a learned potential, and not DFT (108 atoms): 29 s on one shared H100.", "rev-vdW-DF2 force constants of an adsorbate by finite differences in our DFT code, 2 runs (108 atoms): 693 to 1,255 s each on 16 vCPUs (AMD EPYC, Intel Xeon)."]}